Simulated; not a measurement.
{"material": "amorphous Ta₀.₇Ho₀.₃O₂.₂ on GaN", "family": "amorphous insulators on GaN and silicon carbide", "design": {"channel": "GaN", "host": "Ta", "guest": "Ho", "share": 0.3, "nitrogen": 0}, "what": "one periodic stack of amorphous Ta₀.₇Ho₀.₃O₂.₂ and GaN(0001), with two interfaces", "formula": "Ga120Ho9Ta21H18N120O75", "method": "Quenched from the melt with the learned potential PET-MAD, and partly relaxed in r²SCAN (our DFT code) with the channel's inner planes held. The barriers use this stack's line-up, HSE06 edges for the channel, and dielectric-dependent PBE0 edges for the vibrating glass. The channel is two mirrored halves, whose backs are capped with hydrogen and face each other across a gap.", "check_against_measurements": {"summary": "Barriers for holes were compared with 18 photoemission values from three groups, mostly of simple oxides on GaN. A change of insulator within one group's values was 0.63 eV off, against 1.03 eV for predicting no change, but among the metal oxides alone it was hardly better than predicting no change. Barriers for electrons failed the same check (1.6 eV off, no better than no change), and oxynitrides, the interface's own dipole and the other properties are unchecked.", "properties": {"barrier for holes": {"bar": "missed, with an error in a change of 0.63 eV, where 0.5 was allowed and predicting no change gives 1.03", "least_change_taken_as_resolved": "0.65 eV"}}, "failed": {"barrier for electrons": "an error in a change of 1.63 eV, against a bar of 0.50 and 1.60 for predicting no change"}}, "known_limit": "Against 12 measured cases on GaN and SiC, ten of this method's conduction edges were within about 0.8 eV, as often high as low. MgO's was about 3 eV too low, and that of an oxide of Al and Ti 1.5 eV too high. So a change in the barrier for electrons between insulators was no better than predicting none. Where our DFT code holds a lanthanide's 4f shell in the core, it uses pslibrary's PAW files with an added f projector. That projector was set by agreement with VASP, so a repeat in VASP isn't wholly independent.", "caveats": ["The learned potential treated Ho as Y. DFT has Ho with its 4f shell in the core, so the edges leave out any 4f levels.", "By our own rule, a cell is partly crystallised if its cations' strongest Bragg peak is over half a perfect crystal's. Glassy ones have 0.15 to 0.4 of it, and some lie between.", "The hybrid's gaps of these glasses can miss those of real films by about 2 eV either way. Silica's is 9.9 eV against a measured 8.9 (Afanas'ev and Stesmans, 2000), and MgO's barriers on GaN are 2.3 eV for holes and 0.1 for electrons, against a measured 1.2 and 2.8 (Supardan and colleagues, 2019)."], "against_photoemission": "This very pair wasn't compared. In the check's Ta₂O₅ on GaN, the insulator's conduction edge over the channel's valence edge is 0.78 eV above one group's measured value, and the barrier for holes is 0.44 eV above one group's measured value. This design may miss by another amount.", "quench_ps": 13.8, "partly_crystallised": false, "strongest_bragg_peak_of_the_cations": 0.272, "barriers_ev": {"electrons": 1.506, "holes": 1.107}, "r2scan_gap_at_one_k_point_ev": 2.34, "largest_force_left_ev_angstrom": 0.056, "structure_from_learned_potential": {"lattice_angstrom": [[9.567, 5.524, 0.0], [-9.567, 5.524, 0.0], [0.0, 0.0, 44.997]], "sites_fractional": [["Ga", 0.0049, 0.5079, 0.6238], ["Ga", 0.1651, 0.8354, 0.6241], ["Ga", 0.9988, 0.9991, 0.6254], ["Ga", 0.1628, 0.3317, 0.6203], ["Ga", 0.3337, 0.67, 0.6213], ["Ga", 0.3357, 0.1693, 0.6242], ["Ga", 0.5023, 0.4999, 0.6229], ["Ga", 0.6655, 0.8338, 0.6236], ["Ga", 0.5013, 0.0035, 0.621], ["Ga", 0.6668, 0.3348, 0.6263], ["Ga", 0.8349, 0.6681, 0.6243], ["Ga", 0.8339, 0.172, 0.624], ["N", 0.171, 0.6744, 0.6084], ["N", 0.3335, 0.0023, 0.6094], ["N", 0.1658, 0.1646, 0.6098], ["N", 0.3339, 0.5001, 0.6086], ["N", 0.5018, 0.8352, 0.6087], ["N", 0.5013, 0.3336, 0.6098], ["N", 0.6664, 0.6686, 0.6099], ["N", 0.8338, 0.0026, 0.6106], ["N", 0.6693, 0.1722, 0.6092], ["N", 0.8316, 0.5001, 0.6097], ["N", 0.9989, 0.8351, 0.6093], ["N", 0.9979, 0.3361, 0.609], ["Ga", 0.1668, 0.6679, 0.5655], ["Ga", 0.3328, 1.0, 0.566], ["Ga", 0.1665, 0.1653, 0.566], ["Ga", 0.3339, 0.5001, 0.5654], ["Ga", 0.5006, 0.8335, 0.5654], ["Ga", 0.5007, 0.3329, 0.5663], ["Ga", 0.6671, 0.667, 0.5661], ["Ga", 0.834, 0.0006, 0.5665], ["Ga", 0.6678, 0.1687, 0.566], ["Ga", 0.8325, 0.4996, 0.5666], ["Ga", 0.9997, 0.8334, 0.5662], ["Ga", 0.9989, 0.3338, 0.5656], ["N", 0.0, 0.5, 0.5516], ["N", 0.1667, 0.8333, 0.5516], ["N", 0.0, 0.0, 0.5516], ["N", 0.1667, 0.3333, 0.5516], ["N", 0.3333, 0.6667, 0.5516], ["N", 0.3333, 0.1667, 0.5516], ["N", 0.5, 0.5, 0.5516], ["N", 0.6667, 0.8333, 0.5516], ["N", 0.5, 0.0, 0.5516], ["N", 0.6667, 0.3333, 0.5516], ["N", 0.8333, 0.6667, 0.5516], ["N", 0.8333, 0.1667, 0.5516], ["Ga", 0.0, 0.5, 0.5081], ["Ga", 0.1667, 0.8333, 0.5081], ["Ga", 0.0, 0.0, 0.5081], ["Ga", 0.1667, 0.3333, 0.5081], ["Ga", 0.3333, 0.6667, 0.5081], ["Ga", 0.3333, 0.1667, 0.5081], ["Ga", 0.5, 0.5, 0.5081], ["Ga", 0.6667, 0.8333, 0.5081], ["Ga", 0.5, 0.0, 0.5081], ["Ga", 0.6667, 0.3333, 0.5081], ["Ga", 0.8333, 0.6667, 0.5081], ["Ga", 0.8333, 0.1667, 0.5081], ["N", 0.1667, 0.6667, 0.4939], ["N", 0.3333, 1.0, 0.4939], ["N", 0.1667, 0.1667, 0.4939], ["N", 0.3333, 0.5, 0.4939], ["N", 0.5, 0.8333, 0.4939], ["N", 0.5, 0.3333, 0.4939], ["N", 0.6667, 0.6667, 0.4939], ["N", 0.8333, 1.0, 0.4939], ["N", 0.6667, 0.1667, 0.4939], ["N", 0.8333, 0.5, 0.4939], ["N", 0.0, 0.8333, 0.4939], ["N", 1.0, 0.3333, 0.4939], ["Ga", 0.1667, 0.6667, 0.4504], ["Ga", 0.3333, 1.0, 0.4504], ["Ga", 0.1667, 0.1667, 0.4504], ["Ga", 0.3333, 0.5, 0.4504], ["Ga", 0.5, 0.8333, 0.4504], ["Ga", 0.5, 0.3333, 0.4504], ["Ga", 0.6667, 0.6667, 0.4504], ["Ga", 0.8333, 1.0, 0.4504], ["Ga", 0.6667, 0.1667, 0.4504], ["Ga", 0.8333, 0.5, 0.4504], ["Ga", 0.0, 0.8333, 0.4504], ["Ga", 1.0, 0.3333, 0.4504], ["N", 0.0, 0.5, 0.4362], ["N", 0.1667, 0.8333, 0.4362], ["N", 0.0, 0.0, 0.4362], ["N", 0.1667, 0.3333, 0.4362], ["N", 0.3333, 0.6667, 0.4362], ["N", 0.3333, 0.1667, 0.4362], ["N", 0.5, 0.5, 0.4362], ["N", 0.6667, 0.8333, 0.4362], ["N", 0.5, 0.0, 0.4362], ["N", 0.6667, 0.3333, 0.4362], ["N", 0.8333, 0.6667, 0.4362], ["N", 0.8333, 0.1667, 0.4362], ["Ga", 0.0, 0.5, 0.3927], ["Ga", 0.1667, 0.8333, 0.3927], ["Ga", 0.0, 0.0, 0.3927], ["Ga", 0.1667, 0.3333, 0.3927], ["Ga", 0.3333, 0.6667, 0.3927], ["Ga", 0.3333, 0.1667, 0.3927], ["Ga", 0.5, 0.5, 0.3927], ["Ga", 0.6667, 0.8333, 0.3927], ["Ga", 0.5, 0.0, 0.3927], ["Ga", 0.6667, 0.3333, 0.3927], ["Ga", 0.8333, 0.6667, 0.3927], ["Ga", 0.8333, 0.1667, 0.3927], ["N", 0.1667, 0.6667, 0.3784], ["N", 0.3333, 1.0, 0.3784], ["N", 0.1667, 0.1667, 0.3784], ["N", 0.3333, 0.5, 0.3784], ["N", 0.5, 0.8333, 0.3784], ["N", 0.5, 0.3333, 0.3784], ["N", 0.6667, 0.6667, 0.3784], ["N", 0.8333, 1.0, 0.3784], ["N", 0.6667, 0.1667, 0.3784], ["N", 0.8333, 0.5, 0.3784], ["N", 0.0, 0.8333, 0.3784], ["N", 1.0, 0.3333, 0.3784], ["H", 0.3333, 1.0, 0.3558], ["H", 0.1667, 0.1667, 0.3558], ["H", 0.3333, 0.5, 0.3558], ["H", 0.5, 0.8333, 0.3558], ["H", 0.6667, 0.6667, 0.3558], ["H", 0.6667, 0.1667, 0.3558], ["H", 0.8333, 0.5, 0.3558], ["H", 0.0, 0.8333, 0.3558], ["H", 1.0, 0.3333, 0.3558], ["Ga", 0.9983, 0.499, 0.0012], ["Ga", 0.1665, 0.8369, 0.0075], ["Ga", 0.999, 0.006, 0.997], ["Ga", 0.1646, 0.3322, 0.999], ["Ga", 0.3331, 0.6655, 0.0001], ["Ga", 0.3297, 0.1674, 0.9981], ["Ga", 0.4983, 0.5004, 0.0004], ["Ga", 0.6675, 0.8396, 0.9995], ["Ga", 0.4956, 0.9977, 0.9997], ["Ga", 0.6628, 0.3313, 0.0005], ["Ga", 0.8314, 0.6663, 0.9995], ["Ga", 0.8342, 0.1674, 0.0001], ["N", 0.1669, 0.6687, 0.0142], ["N", 0.3333, 0.0029, 0.0151], ["N", 0.1633, 0.1667, 0.0139], ["N", 0.3311, 0.4994, 0.0136], ["N", 0.4973, 0.8327, 0.0141], ["N", 0.4963, 0.3323, 0.0144], ["N", 0.6663, 0.6705, 0.0136], ["N", 0.8347, 0.002, 0.0147], ["N", 0.6633, 0.1639, 0.013], ["N", 0.8319, 0.5, 0.0143], ["N", 0.9975, 0.836, 0.0126], ["N", 1.0, 0.3339, 0.0152], ["Ga", 0.1669, 0.6654, 0.0585], ["Ga", 0.3354, 0.0027, 0.0585], ["Ga", 0.166, 0.1665, 0.0569], ["Ga", 0.3327, 0.4991, 0.0574], ["Ga", 0.5003, 0.8334, 0.0574], ["Ga", 0.4991, 0.3329, 0.0574], ["Ga", 0.6663, 0.6675, 0.0572], ["Ga", 0.834, 0.0005, 0.0574], ["Ga", 0.6668, 0.1663, 0.0572], ["Ga", 0.833, 0.4998, 0.0576], ["Ga", 0.9976, 0.8343, 0.0578], ["Ga", 0.0003, 0.3326, 0.0578], ["N", 0.0, 0.5, 0.0719], ["N", 0.1667, 0.8333, 0.0719], ["N", 0.0, 0.0, 0.0719], ["N", 0.1667, 0.3333, 0.0719], ["N", 0.3333, 0.6667, 0.0719], ["N", 0.3333, 0.1667, 0.0719], ["N", 0.5, 0.5, 0.0719], ["N", 0.6667, 0.8333, 0.0719], ["N", 0.5, 0.0, 0.0719], ["N", 0.6667, 0.3333, 0.0719], ["N", 0.8333, 0.6667, 0.0719], ["N", 0.8333, 0.1667, 0.0719], ["Ga", 0.0, 0.5, 0.1154], ["Ga", 0.1667, 0.8333, 0.1154], ["Ga", 0.0, 0.0, 0.1154], ["Ga", 0.1667, 0.3333, 0.1154], ["Ga", 0.3333, 0.6667, 0.1154], ["Ga", 0.3333, 0.1667, 0.1154], ["Ga", 0.5, 0.5, 0.1154], ["Ga", 0.6667, 0.8333, 0.1154], ["Ga", 0.5, 0.0, 0.1154], ["Ga", 0.6667, 0.3333, 0.1154], ["Ga", 0.8333, 0.6667, 0.1154], ["Ga", 0.8333, 0.1667, 0.1154], ["N", 0.1667, 0.6667, 0.1297], ["N", 0.3333, 1.0, 0.1297], ["N", 0.1667, 0.1667, 0.1297], ["N", 0.3333, 0.5, 0.1297], ["N", 0.5, 0.8333, 0.1297], ["N", 0.5, 0.3333, 0.1297], ["N", 0.6667, 0.6667, 0.1297], ["N", 0.8333, 1.0, 0.1297], ["N", 0.6667, 0.1667, 0.1297], ["N", 0.8333, 0.5, 0.1297], ["N", 0.0, 0.8333, 0.1297], ["N", 1.0, 0.3333, 0.1297], ["Ga", 0.1667, 0.6667, 0.1732], ["Ga", 0.3333, 1.0, 0.1732], ["Ga", 0.1667, 0.1667, 0.1732], ["Ga", 0.3333, 0.5, 0.1732], ["Ga", 0.5, 0.8333, 0.1732], ["Ga", 0.5, 0.3333, 0.1732], ["Ga", 0.6667, 0.6667, 0.1732], ["Ga", 0.8333, 1.0, 0.1732], ["Ga", 0.6667, 0.1667, 0.1732], ["Ga", 0.8333, 0.5, 0.1732], ["Ga", 0.0, 0.8333, 0.1732], ["Ga", 1.0, 0.3333, 0.1732], ["N", 0.0, 0.5, 0.1874], ["N", 0.1667, 0.8333, 0.1874], ["N", 0.0, 0.0, 0.1874], ["N", 0.1667, 0.3333, 0.1874], ["N", 0.3333, 0.6667, 0.1874], ["N", 0.3333, 0.1667, 0.1874], ["N", 0.5, 0.5, 0.1874], ["N", 0.6667, 0.8333, 0.1874], ["N", 0.5, 0.0, 0.1874], ["N", 0.6667, 0.3333, 0.1874], ["N", 0.8333, 0.6667, 0.1874], ["N", 0.8333, 0.1667, 0.1874], ["Ga", 0.0, 0.5, 0.2309], ["Ga", 0.1667, 0.8333, 0.2309], ["Ga", 0.0, 0.0, 0.2309], ["Ga", 0.1667, 0.3333, 0.2309], ["Ga", 0.3333, 0.6667, 0.2309], ["Ga", 0.3333, 0.1667, 0.2309], ["Ga", 0.5, 0.5, 0.2309], ["Ga", 0.6667, 0.8333, 0.2309], ["Ga", 0.5, 0.0, 0.2309], ["Ga", 0.6667, 0.3333, 0.2309], ["Ga", 0.8333, 0.6667, 0.2309], ["Ga", 0.8333, 0.1667, 0.2309], ["N", 0.1667, 0.6667, 0.2451], ["N", 0.3333, 1.0, 0.2451], ["N", 0.1667, 0.1667, 0.2451], ["N", 0.3333, 0.5, 0.2451], ["N", 0.5, 0.8333, 0.2451], ["N", 0.5, 0.3333, 0.2451], ["N", 0.6667, 0.6667, 0.2451], ["N", 0.8333, 1.0, 0.2451], ["N", 0.6667, 0.1667, 0.2451], ["N", 0.8333, 0.5, 0.2451], ["N", 0.0, 0.8333, 0.2451], ["N", 1.0, 0.3333, 0.2451], ["H", 0.3333, 1.0, 0.2678], ["H", 0.1667, 0.1667, 0.2678], ["H", 0.3333, 0.5, 0.2678], ["H", 0.5, 0.8333, 0.2678], ["H", 0.6667, 0.6667, 0.2678], ["H", 0.6667, 0.1667, 0.2678], ["H", 0.8333, 0.5, 0.2678], ["H", 0.0, 0.8333, 0.2678], ["H", 1.0, 0.3333, 0.2678], ["O", 0.3531, 0.2941, 0.8918], ["O", 0.9383, 0.7172, 0.8731], ["Ta", 0.4262, 0.8089, 0.854], ["O", 0.6632, 0.3362, 0.6676], ["O", 0.452, 0.8441, 0.77], ["O", 0.4704, 0.0879, 0.7645], ["O", 0.7031, 0.056, 0.9079], ["O", 0.3344, 0.6733, 0.9584], ["Ta", 0.9117, 0.0428, 0.8196], ["O", 0.8915, 0.7621, 0.7715], ["O", 0.8286, 0.0241, 0.7109], ["O", 0.7899, 0.8485, 0.9087], ["O", 0.1064, 0.4421, 0.9007], ["Ta", 0.1792, 0.0228, 0.6879], ["O", 0.9044, 0.5094, 0.7956], ["O", 0.3588, 0.4021, 0.7973], ["O", 0.0241, 0.5494, 0.6622], ["O", 0.155, 0.3283, 0.9575], ["O", 0.9786, 0.0081, 0.9561], ["O", 0.5161, 0.5067, 0.9593], ["O", 0.2958, 0.499, 0.7189], ["O", 0.8125, 0.9031, 0.8451], ["O", 0.6513, 0.3413, 0.9597], ["Ta", 0.668, 0.0039, 0.6848], ["Ho", 0.6262, 0.0402, 0.7892], ["O", 0.5626, 0.0027, 0.7188], ["O", 0.0518, 0.183, 0.8448], ["O", 0.7227, 0.3609, 0.8544], ["O", 0.8452, 0.179, 0.8083], ["O", 0.7188, 0.3615, 0.735], ["Ta", 0.8215, 0.9972, 0.932], ["O", 0.4419, 0.9668, 0.9595], ["O", 0.9928, 0.5844, 0.7373], ["Ho", 0.1864, 0.1624, 0.9251], ["O", 0.7701, 0.9358, 0.7852], ["O", 0.3349, 0.1689, 0.666], ["O", 0.8616, 0.2468, 0.8613], ["O", 0.8267, 0.1643, 0.6668], ["O", 0.2677, 0.7405, 0.7201], ["Ho", 0.8206, 0.8078, 0.6984], ["O", 0.8282, 0.6712, 0.6646], ["O", 0.4247, 0.8398, 0.8969], ["O", 0.0032, 0.0024, 0.6674], ["O", 0.1555, 0.992, 0.8913], ["Ta", 0.1193, 0.8177, 0.8846], ["Ta", 0.5019, 0.3224, 0.8694], ["O", 0.0166, 0.3847, 0.7072], ["Ta", 0.0787, 0.3506, 0.8634], ["O", 0.3162, 0.0243, 0.7151], ["O", 0.8388, 0.3495, 0.9173], ["O", 0.5419, 0.1961, 0.8926], ["O", 0.1722, 0.5244, 0.7689], ["O", 0.0415, 0.4597, 0.8352], ["Ho", 0.7282, 0.7082, 0.8721], ["O", 0.3455, 0.6533, 0.6623], ["O", 0.2272, 0.7967, 0.8531], ["O", 0.4789, 0.4851, 0.6647], ["O", 0.5547, 0.6831, 0.7998], ["Ta", 0.3504, 0.816, 0.935], ["O", 0.2984, 0.1419, 0.9595], ["O", 0.7925, 0.6191, 0.7221], ["O", 0.8175, 0.645, 0.9585], ["O", 0.6708, 0.2627, 0.7982], ["O", 0.0265, 0.9859, 0.8014], ["Ta", 0.7232, 0.2184, 0.8912], ["O", 0.6565, 0.7555, 0.7352], ["Ta", 0.0906, 0.9367, 0.7654], ["O", 0.2681, 0.4459, 0.8534], ["O", 0.8598, 0.1841, 0.9594], ["Ta", 0.4249, 0.542, 0.8261], ["Ho", 0.5105, 0.2398, 0.7069], ["O", 0.6483, 0.4998, 0.8999], ["Ta", 0.8036, 0.5277, 0.7565], ["O", 0.5554, 0.505, 0.8464], ["Ho", 0.2537, 0.325, 0.7529], ["Ta", 0.0087, 0.3462, 0.9373], ["Ta", 0.7044, 0.7444, 0.7728], ["Ho", 0.8532, 0.5044, 0.6885], ["O", 0.5243, 0.7149, 0.8603], ["O", 0.0395, 0.9234, 0.7235], ["O", 0.5436, 0.9702, 0.8347], ["Ta", 0.6609, 0.4955, 0.9415], ["O", 0.4431, 0.3319, 0.7383], ["O", 0.1923, 0.8434, 0.7719], ["O", 0.1687, 0.7747, 0.9234], ["O", 0.1614, 0.3445, 0.6618], ["O", 0.2323, 0.1209, 0.7676], ["Ho", 0.1409, 0.6484, 0.8043], ["Ta", 0.8275, 0.3435, 0.8233], ["O", 0.6673, 0.8481, 0.6665], ["O", 0.5342, 0.0113, 0.6611], ["Ta", 0.3854, 0.9155, 0.7423], ["O", 0.1645, 0.8811, 0.6637], ["O", 0.0228, 0.4895, 0.9615], ["Ta", 0.3241, 0.4917, 0.6781], ["O", 0.681, 0.8931, 0.9605], ["O", 0.1711, 0.1985, 0.706], ["O", 0.6574, 0.5301, 0.778], ["Ho", 0.4778, 0.2745, 0.7864], ["O", 0.3319, 0.6688, 0.8235], ["Ta", 0.1414, 0.5536, 0.7303], ["O", 0.021, 0.2162, 0.7462], ["O", 0.4312, 0.2269, 0.8347], ["O", 0.9876, 0.176, 0.9112], ["Ta", 0.9997, 0.2002, 0.7062]]}, "structure_after_r2scan": {"lattice_angstrom": [[9.567, 5.524, 0.0], [-9.567, 5.524, 0.0], [0.0, 0.0, 44.997]], "sites_fractional": [["Ga", 0.0047, 0.5035, 0.6253], ["Ga", 0.1657, 0.8344, 0.6242], ["Ga", 0.9992, 0.9974, 0.6258], ["Ga", 0.1648, 0.3313, 0.6205], ["Ga", 0.3343, 0.6684, 0.6217], ["Ga", 0.3356, 0.1674, 0.6246], ["Ga", 0.5035, 0.4993, 0.6225], ["Ga", 0.6659, 0.8325, 0.6237], ["Ga", 0.5005, 0.0005, 0.6214], ["Ga", 0.6658, 0.3317, 0.6262], ["Ga", 0.8347, 0.6666, 0.6242], ["Ga", 0.8328, 0.1691, 0.6234], ["N", 0.1693, 0.6709, 0.6094], ["N", 0.3335, 0.0009, 0.6095], ["N", 0.1662, 0.1629, 0.61], ["N", 0.3353, 0.5, 0.6083], ["N", 0.5021, 0.8333, 0.6086], ["N", 0.5008, 0.3318, 0.6098], ["N", 0.6675, 0.6681, 0.6097], ["N", 0.8345, 0.0007, 0.6105], ["N", 0.6677, 0.1692, 0.609], ["N", 0.8327, 0.4981, 0.6103], ["N", 0.9995, 0.8338, 0.6095], ["N", 0.9987, 0.3338, 0.6093], ["Ga", 0.1664, 0.6673, 0.5661], ["Ga", 0.3328, 1.0, 0.5661], ["Ga", 0.1665, 0.1651, 0.5663], ["Ga", 0.3341, 0.5003, 0.5653], ["Ga", 0.5006, 0.8332, 0.5655], ["Ga", 0.5005, 0.3326, 0.5663], ["Ga", 0.6673, 0.6672, 0.5661], ["Ga", 0.8341, 0.0002, 0.5666], ["Ga", 0.6673, 0.1682, 0.566], ["Ga", 0.8329, 0.4994, 0.5669], ["Ga", 0.9998, 0.8334, 0.5663], ["Ga", 0.9991, 0.3338, 0.5659], ["N", 0.0, 0.5, 0.5516], ["N", 0.1667, 0.8333, 0.5516], ["N", 0.0, 0.0, 0.5516], ["N", 0.1667, 0.3333, 0.5516], ["N", 0.3333, 0.6667, 0.5516], ["N", 0.3333, 0.1667, 0.5516], ["N", 0.5, 0.5, 0.5516], ["N", 0.6667, 0.8333, 0.5516], ["N", 0.5, 0.0, 0.5516], ["N", 0.6667, 0.3333, 0.5516], ["N", 0.8333, 0.6667, 0.5516], ["N", 0.8333, 0.1667, 0.5516], ["Ga", 0.0, 0.5, 0.5081], ["Ga", 0.1667, 0.8333, 0.5081], ["Ga", 0.0, 0.0, 0.5081], ["Ga", 0.1667, 0.3333, 0.5081], ["Ga", 0.3333, 0.6667, 0.5081], ["Ga", 0.3333, 0.1667, 0.5081], ["Ga", 0.5, 0.5, 0.5081], ["Ga", 0.6667, 0.8333, 0.5081], ["Ga", 0.5, 0.0, 0.5081], ["Ga", 0.6667, 0.3333, 0.5081], ["Ga", 0.8333, 0.6667, 0.5081], ["Ga", 0.8333, 0.1667, 0.5081], ["N", 0.1667, 0.6667, 0.4939], ["N", 0.3333, 1.0, 0.4939], ["N", 0.1667, 0.1667, 0.4939], ["N", 0.3333, 0.5, 0.4939], ["N", 0.5, 0.8333, 0.4939], ["N", 0.5, 0.3333, 0.4939], ["N", 0.6667, 0.6667, 0.4939], ["N", 0.8333, 1.0, 0.4939], ["N", 0.6667, 0.1667, 0.4939], ["N", 0.8333, 0.5, 0.4939], ["N", 0.0, 0.8333, 0.4939], ["N", 1.0, 0.3333, 0.4939], ["Ga", 0.1667, 0.6667, 0.4504], ["Ga", 0.3333, 1.0, 0.4504], ["Ga", 0.1667, 0.1667, 0.4504], ["Ga", 0.3333, 0.5, 0.4504], ["Ga", 0.5, 0.8333, 0.4504], ["Ga", 0.5, 0.3333, 0.4504], ["Ga", 0.6667, 0.6667, 0.4504], ["Ga", 0.8333, 1.0, 0.4504], ["Ga", 0.6667, 0.1667, 0.4504], ["Ga", 0.8333, 0.5, 0.4504], ["Ga", 0.0, 0.8333, 0.4504], ["Ga", 1.0, 0.3333, 0.4504], ["N", 0.0, 0.5, 0.4362], ["N", 0.1667, 0.8333, 0.4362], ["N", 0.0, 0.0, 0.4362], ["N", 0.1667, 0.3333, 0.4362], ["N", 0.3333, 0.6667, 0.4362], ["N", 0.3333, 0.1667, 0.4362], ["N", 0.5, 0.5, 0.4362], ["N", 0.6667, 0.8333, 0.4362], ["N", 0.5, 0.0, 0.4362], ["N", 0.6667, 0.3333, 0.4362], ["N", 0.8333, 0.6667, 0.4362], ["N", 0.8333, 0.1667, 0.4362], ["Ga", 0.0, 0.5, 0.3927], ["Ga", 0.1667, 0.8333, 0.3927], ["Ga", 0.0, 0.0, 0.3927], ["Ga", 0.1667, 0.3333, 0.3927], ["Ga", 0.3333, 0.6667, 0.3927], ["Ga", 0.3333, 0.1667, 0.3927], ["Ga", 0.5, 0.5, 0.3927], ["Ga", 0.6667, 0.8333, 0.3927], ["Ga", 0.5, 0.0, 0.3927], ["Ga", 0.6667, 0.3333, 0.3927], ["Ga", 0.8333, 0.6667, 0.3927], ["Ga", 0.8333, 0.1667, 0.3927], ["N", 0.1667, 0.6667, 0.3784], ["N", 0.3333, 1.0, 0.3784], ["N", 0.1667, 0.1667, 0.3784], ["N", 0.3333, 0.5, 0.3784], ["N", 0.5, 0.8333, 0.3784], ["N", 0.5, 0.3333, 0.3784], ["N", 0.6667, 0.6667, 0.3784], ["N", 0.8333, 1.0, 0.3784], ["N", 0.6667, 0.1667, 0.3784], ["N", 0.8333, 0.5, 0.3784], ["N", 0.0, 0.8333, 0.3784], ["N", 1.0, 0.3333, 0.3784], ["H", 0.3333, 1.0, 0.3558], ["H", 0.1667, 0.1667, 0.3558], ["H", 0.3333, 0.5, 0.3558], ["H", 0.5, 0.8333, 0.3558], ["H", 0.6667, 0.6667, 0.3558], ["H", 0.6667, 0.1667, 0.3558], ["H", 0.8333, 0.5, 0.3558], ["H", 0.0, 0.8333, 0.3558], ["H", 1.0, 0.3333, 0.3558], ["Ga", 0.9996, 0.4979, 0.0007], ["Ga", 0.1678, 0.8368, 0.0068], ["Ga", 0.9994, 0.0045, 0.9969], ["Ga", 0.1658, 0.3311, 0.9989], ["Ga", 0.3347, 0.6652, 0.9999], ["Ga", 0.3302, 0.1664, 0.998], ["Ga", 0.4996, 0.4999, 0.0001], ["Ga", 0.6686, 0.8392, 0.9994], ["Ga", 0.4963, 0.997, 0.9994], ["Ga", 0.6637, 0.331, 0.0003], ["Ga", 0.8321, 0.6655, 0.9995], ["Ga", 0.8355, 0.1669, 0.9998], ["N", 0.1678, 0.6681, 0.014], ["N", 0.3346, 0.0024, 0.0151], ["N", 0.1639, 0.1656, 0.014], ["N", 0.3323, 0.4989, 0.0135], ["N", 0.4986, 0.8326, 0.0141], ["N", 0.4975, 0.332, 0.0143], ["N", 0.6673, 0.6701, 0.0136], ["N", 0.8357, 0.0018, 0.0146], ["N", 0.6646, 0.1636, 0.0129], ["N", 0.8334, 0.4994, 0.0142], ["N", 0.9985, 0.835, 0.0128], ["N", 0.0012, 0.3332, 0.015], ["Ga", 0.167, 0.6654, 0.0582], ["Ga", 0.3355, 0.0026, 0.0584], ["Ga", 0.1659, 0.1665, 0.0569], ["Ga", 0.3328, 0.499, 0.0573], ["Ga", 0.5003, 0.8335, 0.0574], ["Ga", 0.4991, 0.3329, 0.0573], ["Ga", 0.6664, 0.6675, 0.0571], ["Ga", 0.8341, 0.0005, 0.0573], ["Ga", 0.6668, 0.1662, 0.0571], ["Ga", 0.8332, 0.4997, 0.0575], ["Ga", 0.9978, 0.8342, 0.0577], ["Ga", 0.0004, 0.3325, 0.0577], ["N", 0.0, 0.5, 0.0719], ["N", 0.1667, 0.8333, 0.0719], ["N", 0.0, 0.0, 0.0719], ["N", 0.1667, 0.3333, 0.0719], ["N", 0.3333, 0.6667, 0.0719], ["N", 0.3333, 0.1667, 0.0719], ["N", 0.5, 0.5, 0.0719], ["N", 0.6667, 0.8333, 0.0719], ["N", 0.5, 0.0, 0.0719], ["N", 0.6667, 0.3333, 0.0719], ["N", 0.8333, 0.6667, 0.0719], ["N", 0.8333, 0.1667, 0.0719], ["Ga", 0.0, 0.5, 0.1154], ["Ga", 0.1667, 0.8333, 0.1154], ["Ga", 0.0, 0.0, 0.1154], ["Ga", 0.1667, 0.3333, 0.1154], ["Ga", 0.3333, 0.6667, 0.1154], ["Ga", 0.3333, 0.1667, 0.1154], ["Ga", 0.5, 0.5, 0.1154], ["Ga", 0.6667, 0.8333, 0.1154], ["Ga", 0.5, 0.0, 0.1154], ["Ga", 0.6667, 0.3333, 0.1154], ["Ga", 0.8333, 0.6667, 0.1154], ["Ga", 0.8333, 0.1667, 0.1154], ["N", 0.1667, 0.6667, 0.1297], ["N", 0.3333, 1.0, 0.1297], ["N", 0.1667, 0.1667, 0.1297], ["N", 0.3333, 0.5, 0.1297], ["N", 0.5, 0.8333, 0.1297], ["N", 0.5, 0.3333, 0.1297], ["N", 0.6667, 0.6667, 0.1297], ["N", 0.8333, 1.0, 0.1297], ["N", 0.6667, 0.1667, 0.1297], ["N", 0.8333, 0.5, 0.1297], ["N", 0.0, 0.8333, 0.1297], ["N", 1.0, 0.3333, 0.1297], ["Ga", 0.1667, 0.6667, 0.1732], ["Ga", 0.3333, 1.0, 0.1732], ["Ga", 0.1667, 0.1667, 0.1732], ["Ga", 0.3333, 0.5, 0.1732], ["Ga", 0.5, 0.8333, 0.1732], ["Ga", 0.5, 0.3333, 0.1732], ["Ga", 0.6667, 0.6667, 0.1732], ["Ga", 0.8333, 1.0, 0.1732], ["Ga", 0.6667, 0.1667, 0.1732], ["Ga", 0.8333, 0.5, 0.1732], ["Ga", 0.0, 0.8333, 0.1732], ["Ga", 1.0, 0.3333, 0.1732], ["N", 0.0, 0.5, 0.1874], ["N", 0.1667, 0.8333, 0.1874], ["N", 0.0, 0.0, 0.1874], ["N", 0.1667, 0.3333, 0.1874], ["N", 0.3333, 0.6667, 0.1874], ["N", 0.3333, 0.1667, 0.1874], ["N", 0.5, 0.5, 0.1874], ["N", 0.6667, 0.8333, 0.1874], ["N", 0.5, 0.0, 0.1874], ["N", 0.6667, 0.3333, 0.1874], ["N", 0.8333, 0.6667, 0.1874], ["N", 0.8333, 0.1667, 0.1874], ["Ga", 0.0, 0.5, 0.2309], ["Ga", 0.1667, 0.8333, 0.2309], ["Ga", 0.0, 0.0, 0.2309], ["Ga", 0.1667, 0.3333, 0.2309], ["Ga", 0.3333, 0.6667, 0.2309], ["Ga", 0.3333, 0.1667, 0.2309], ["Ga", 0.5, 0.5, 0.2309], ["Ga", 0.6667, 0.8333, 0.2309], ["Ga", 0.5, 0.0, 0.2309], ["Ga", 0.6667, 0.3333, 0.2309], ["Ga", 0.8333, 0.6667, 0.2309], ["Ga", 0.8333, 0.1667, 0.2309], ["N", 0.1667, 0.6667, 0.2451], ["N", 0.3333, 1.0, 0.2451], ["N", 0.1667, 0.1667, 0.2451], ["N", 0.3333, 0.5, 0.2451], ["N", 0.5, 0.8333, 0.2451], ["N", 0.5, 0.3333, 0.2451], ["N", 0.6667, 0.6667, 0.2451], ["N", 0.8333, 1.0, 0.2451], ["N", 0.6667, 0.1667, 0.2451], ["N", 0.8333, 0.5, 0.2451], ["N", 0.0, 0.8333, 0.2451], ["N", 1.0, 0.3333, 0.2451], ["H", 0.3333, 1.0, 0.2678], ["H", 0.1667, 0.1667, 0.2678], ["H", 0.3333, 0.5, 0.2678], ["H", 0.5, 0.8333, 0.2678], ["H", 0.6667, 0.6667, 0.2678], ["H", 0.6667, 0.1667, 0.2678], ["H", 0.8333, 0.5, 0.2678], ["H", 0.0, 0.8333, 0.2678], ["H", 1.0, 0.3333, 0.2678], ["O", 0.3558, 0.2896, 0.8925], ["O", 0.9412, 0.7145, 0.8738], ["Ta", 0.4296, 0.804, 0.8535], ["O", 0.6591, 0.3289, 0.6674], ["O", 0.4749, 0.8405, 0.7669], ["O", 0.4674, 0.0711, 0.7685], ["O", 0.7078, 0.0534, 0.9076], ["O", 0.3367, 0.6698, 0.9584], ["Ta", 0.9204, 0.0356, 0.8183], ["O", 0.9013, 0.7567, 0.7724], ["O", 0.8195, 0.0148, 0.7124], ["O", 0.7889, 0.8424, 0.9085], ["O", 0.113, 0.4328, 0.9004], ["Ta", 0.18, 0.0144, 0.6882], ["O", 0.9108, 0.5034, 0.795], ["O", 0.3718, 0.4016, 0.7963], ["O", 0.0172, 0.5229, 0.6647], ["O", 0.1578, 0.3241, 0.9576], ["O", 0.9795, 0.0026, 0.9561], ["O", 0.5179, 0.5041, 0.9591], ["O", 0.3026, 0.4938, 0.7195], ["O", 0.8212, 0.8991, 0.8444], ["O", 0.6548, 0.3411, 0.9596], ["Ta", 0.6664, 0.0023, 0.6843], ["Ho", 0.6331, 0.0328, 0.7896], ["O", 0.5651, 0.023, 0.7182], ["O", 0.0583, 0.1785, 0.844], ["O", 0.726, 0.3523, 0.8536], ["O", 0.8497, 0.1727, 0.8083], ["O", 0.7259, 0.3563, 0.7329], ["Ta", 0.8225, 0.9922, 0.9316], ["O", 0.4426, 0.9637, 0.9595], ["O", 0.996, 0.5729, 0.7356], ["Ho", 0.1879, 0.1558, 0.9248], ["O", 0.7813, 0.9322, 0.7845], ["O", 0.3345, 0.1607, 0.6665], ["O", 0.8699, 0.2451, 0.8612], ["O", 0.8121, 0.1556, 0.6652], ["O", 0.2761, 0.7354, 0.7208], ["Ho", 0.8209, 0.8033, 0.6982], ["O", 0.828, 0.666, 0.6645], ["O", 0.4276, 0.834, 0.8965], ["O", 0.0038, 0.9919, 0.6678], ["O", 0.1604, 0.9878, 0.8917], ["Ta", 0.1231, 0.8134, 0.8845], ["Ta", 0.505, 0.3196, 0.8698], ["O", 0.0216, 0.3585, 0.7132], ["Ta", 0.0861, 0.3454, 0.8623], ["O", 0.3125, 0.0141, 0.7164], ["O", 0.8442, 0.3464, 0.9167], ["O", 0.5492, 0.1975, 0.8934], ["O", 0.1781, 0.5274, 0.7697], ["O", 0.0481, 0.4549, 0.8344], ["Ho", 0.7321, 0.7061, 0.8714], ["O", 0.3468, 0.6525, 0.6626], ["O", 0.2293, 0.7895, 0.8528], ["O", 0.4902, 0.4916, 0.6642], ["O", 0.5722, 0.6829, 0.8011], ["Ta", 0.3554, 0.8129, 0.9347], ["O", 0.2994, 0.1381, 0.9595], ["O", 0.8029, 0.6199, 0.7225], ["O", 0.8183, 0.6439, 0.9586], ["O", 0.6785, 0.2578, 0.797], ["O", 0.0375, 0.9752, 0.8025], ["Ta", 0.7288, 0.2164, 0.8905], ["O", 0.6616, 0.7471, 0.7352], ["Ta", 0.0997, 0.9333, 0.7655], ["O", 0.275, 0.4417, 0.8525], ["O", 0.8625, 0.1801, 0.9592], ["Ta", 0.433, 0.54, 0.8255], ["Ho", 0.5167, 0.219, 0.7063], ["O", 0.6524, 0.4991, 0.8996], ["Ta", 0.8098, 0.5188, 0.7558], ["O", 0.56, 0.501, 0.8467], ["Ho", 0.2753, 0.3217, 0.7521], ["Ta", 0.0125, 0.3415, 0.9368], ["Ta", 0.7144, 0.7377, 0.7724], ["Ho", 0.8452, 0.4996, 0.688], ["O", 0.5283, 0.7107, 0.8602], ["O", 0.0372, 0.9228, 0.7242], ["O", 0.5488, 0.9653, 0.8344], ["Ta", 0.6632, 0.4945, 0.9413], ["O", 0.4539, 0.3158, 0.7384], ["O", 0.199, 0.8359, 0.7715], ["O", 0.1736, 0.7713, 0.9232], ["O", 0.1784, 0.3482, 0.6613], ["O", 0.2436, 0.1157, 0.7689], ["Ho", 0.1439, 0.6448, 0.8048], ["Ta", 0.8338, 0.3367, 0.8226], ["O", 0.6703, 0.8462, 0.6665], ["O", 0.5229, 0.9971, 0.6615], ["Ta", 0.3917, 0.9101, 0.7431], ["O", 0.1649, 0.8713, 0.6643], ["O", 0.0244, 0.4838, 0.9612], ["Ta", 0.3341, 0.4938, 0.6783], ["O", 0.6814, 0.8888, 0.9603], ["O", 0.1737, 0.1926, 0.7076], ["O", 0.6644, 0.5239, 0.7769], ["Ho", 0.483, 0.2631, 0.7872], ["O", 0.3388, 0.6658, 0.8223], ["Ta", 0.149, 0.5479, 0.7307], ["O", 0.032, 0.1865, 0.755], ["O", 0.4349, 0.2222, 0.8354], ["O", 0.9906, 0.1677, 0.9118], ["Ta", 0.9998, 0.1788, 0.7157]]}, "definitions": "The barrier for holes is the channel's valence edge less the insulator's, and that for electrons is the insulator's conduction edge less the channel's. By our own rule, the glass's valence edge passes over one filled level for every 20 anions, which in oxides usually puts it 0.2 to 0.7 eV under the highest, and with nitrogen can put it further. Its conduction edge passes over up to as many empty levels that are spread over fewer than ten atoms.", "run_times": ["r²SCAN and HSE06 on the channel's crystal in our DFT code (4 atoms): 11 s on 16 vCPUs (Intel Xeon).", "melt, quench and vibrations of the glass with PET-MAD, 6 runs (96 atoms): 1,197 to 1,975 s each on 4 vCPUs (AMD EPYC).", "r²SCAN relaxation of the glass in our DFT code, 6 runs (96 atoms): 202 to 640 s each on 16 vCPUs (AMD EPYC, Intel Xeon).", "levels of the glass in our DFT code, once with HSE06 and twice with dielectric-dependent PBE0, 6 runs (96 atoms): 179 to 404 s each on 16 vCPUs (AMD EPYC, Intel Xeon).", "melt and quench of the insulator on the channel with PET-MAD, 10 runs (273 atoms): 1,028 to 1,624 s each on 16 vCPUs (AMD EPYC).", "r²SCAN relaxation of the stack in our DFT code, 10 runs (363 atoms): 304 to 874 s each on 16 vCPUs (AMD EPYC, Intel Xeon)."]}